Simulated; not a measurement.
{"formula": "Co3NiAs12", "space_group": "R-3", "property": "Bader charges", "method": {"name": "r²SCAN, with Bader's analysis of the density", "program": "our DFT code", "known_error": "In our tests on over 100 crystals, our DFT code's and VASP's mean charges of an element differed by 0.01 e in the median, and by about 0.3 e at most, in perchlorates, where our DFT code's match a calculation with all the electrons."}, "notes": ["A Bader charge is not an oxidation state: in a salt it's usually smaller, and in an alloy it also counts how the atoms share the space.", "Our own script averages the atoms' charges, and gives any maximum of the density on a bond between two like atoms of a non-metal or metalloid to those atoms.", "Electrons between the atoms, as in an electride, count as an atom's unless the density has a maximum there.", "The remaining notes are on the crystal's structure and ground state.", "r²SCAN puts the magnetic metals Cr, Fe and Co too low in energy beside many of their compounds, so one that has been made can seem unstable, most of all where that element is among its competing phases."], "caution": "The crystal's structure or ground state is in some doubt; see the notes after the results.", "structure": {"cell": {"a": 11.657, "c": 7.119}, "sites": [["Co", "9d", 0.5, 0, 0.5], ["Ni", "3b", 0, 0, 0.5], ["As", "18f", 0.0137, 0.1805, 0.3279], ["As", "18f", 0.0555, 0.6031, 0.794]], "relaxed_in": "r²SCAN", "starting_structure": "a guess, made by putting other elements into another crystal's structure, and relaxing or resizing it with learned potentials"}, "values": {"mean_charges_e": {"Co": 0.14, "Ni": 0.1, "As": -0.04}, "mean_basin_volumes_Å3": {"Co": 11.4, "Ni": 11.8, "As": 19.4}}, "ground_state": {"method": "r²SCAN", "program": "our DFT code", "energy_above_hull_meV_per_atom": 15, "magnetic_order": "ferromagnetic", "kind_of_order_is_decided_in_this_method": false}, "notes_on_the_results": {"notes": ["The remaining notes are on the crystal's structure and ground state.", "The magnetic order is undecided, since the lowest states are too close to rank with confidence. DFT often gives a metal weak moments that the real one lacks, so this one's may not be real."]}, "run_times": {"this_property": ["Our DFT code, r²SCAN single point with Bader charges (16 atoms, 7×7×7 k-mesh, spin-polarised): 1.9 min on 16 vCPUs (Intel Xeon)."]}}